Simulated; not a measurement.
{"formula": "NaGaW2O8", "space_group": "P2/c", "property": "orbital make-up of the electronic states", "method": {"name": "r²SCAN, with Löwdin's projections of the states", "program": "our DFT code", "known_error": "In our tests on 61 crystals, our DFT code and VASP agreed within 0.05 eV on a centre and 1 point on a share nine times in ten, but another choice of orbitals often changes a share by 10 to 60% of itself, and typically moves a centre by 0.1 eV, or by 0.3 for an early metal's d and 0.7 for a metal's p."}, "notes": ["Our DFT code projects the states on free atoms' orbitals, made orthogonal by Löwdin's method, and our own script averages over energy, so counts and shares are approximate.", "A shell's centre is the mean energy of the middle 80% of its filled states, over all its element's atoms, and its marks are the means around their 10% and 90% points. Its count includes its share of the bonds, so a formally empty shell has one too.", "What a shell has below the lowest energy that is counted, as in the 2s bands of N, O and F, is left out, so its count can be short.", "Energies are from the valence-band top, and states are counted down to −12 eV, or −17 for Ga 4s. A shell may have gaps between its marks, so its centre is a mean and needn't be a level. Weight in a distant band can pull a mark far out, and the centre too.", "The shares of the highest filled and the lowest empty state are means over any states that are degenerate with them. Those within 0.3 eV can differ, since a flatter band nearby can outweigh that state.", "The rest of the states lies in shells that aren't named, such as most elements' outer s, or in no orbital, as between the atoms. Most metals' empty p shells aren't projected on, so their neighbours' counts and shares take in part of that weight.", "These states are calculated without spin–orbit coupling, which would split W 5d.", "The remaining notes are on the crystal's structure and ground state.", "In a wide-gap oxide of Ti, V, Nb, Ta, Mo or W, the gap in r²SCAN is typically 0 to 15% below the measured edge of absorption, by our tests."], "structure": {"cell": {"a": 9.829, "b": 5.728, "c": 4.926, "beta": 90.33}, "sites": [["Na", "2e", 0, 0.1941, 0.25], ["Ga", "2f", 0.5, 0.1654, 0.25], ["W", "4g", 0.2649, 0.3148, 0.7405], ["O", "4g", 0.1466, 0.1189, 0.618], ["O", "4g", 0.1714, 0.4121, 0.0471], ["O", "4g", 0.3768, 0.3752, 0.4232], ["O", "4g", 0.3926, 0.12, 0.9117]], "relaxed_in": "r²SCAN", "starting_structure": "a calculated one from the Materials Project"}, "values": {"filled_shells": {"Ga 4s": {"electrons_per_atom": 0.5, "centre_eV": -5.88, "lower_mark_eV": -6.5, "upper_mark_eV": -2.9}, "Ga 4p": {"electrons_per_atom": 0.7, "centre_eV": -3.88, "lower_mark_eV": -5.6, "upper_mark_eV": -1.5}, "W 5d": {"electrons_per_atom": 3.0, "centre_eV": -3.87, "lower_mark_eV": -5.5, "upper_mark_eV": -1.9}, "O 2p": {"electrons_per_atom": 4.8, "centre_eV": -2.25, "lower_mark_eV": -5.0, "upper_mark_eV": -0.4}}, "shares_within_0.3_eV_of_the_valence_band_top_percent": {"O 2p": 97, "W 5d": 1, "the rest": 2}, "shares_within_0.3_eV_of_the_conduction_band_bottom_percent": {"W 5d": 68, "O 2p": 23, "Ga 4s": 4, "Ga 4p": 1, "the rest": 3}, "shares_of_the_highest_filled_state_percent": {"O 2p": 98, "W 5d": 1, "the rest": 1}, "shares_of_the_lowest_empty_state_percent": {"W 5d": 71, "O 2p": 20, "Ga 4s": 4, "Ga 4p": 1, "the rest": 4}}, "ground_state": {"method": "r²SCAN", "program": "our DFT code", "energy_above_hull_meV_per_atom": 0, "magnetic_order": "none"}, "run_times": {"this_property": ["Our DFT code, r²SCAN single point with density of states (24 atoms, 75 k-points, 660-point k-mesh for the density of states): 86 s on 16 vCPUs (Intel Xeon)."]}}